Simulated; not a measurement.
{"formula": "MgAgSb", "space_group": "I-4c2", "property": "piezoelectric response", "method": {"name": "r²SCAN, from the Berry phases and stresses of strained cells, the Born charges and the vibrations at Γ, at 0 K", "program": "dft", "known_error": "In our tests of r²SCAN on three crystals like wurtzite, d₃₃ was 2 to 20% from the measured one, and a soft crystal's coefficients, or those whose electrons' and atoms' parts largely cancel, can be much further off."}, "notes": ["The coefficients are the independent ones of one domain, in Voigt's notation, with x along a and y in the plane of a and b. e is for a held strain, and d for a free crystal. Both change sign in the inverted crystal.", "The values leave out spin–orbit coupling."], "caution": "Some of these results are doubtful; see the notes after them.", "structure": {"cell": {"a": 9.221, "c": 12.653}, "sites": [["Mg", "16i", 0.0276, 0.2809, 0.1133], ["Ag", "4a", 0, 0, 0.25], ["Ag", "4b", 0, 0, 0], ["Ag", "8e", 0.2801, 0.2801, 0.25], ["Sb", "16i", 0.0267, 0.2661, 0.3832]], "relaxed_in": "r²SCAN", "starting_structure": "a measured one from the Crystallography Open Database"}, "values": {"largest_longitudinal_e_C_per_m2": 0.25, "largest_longitudinal_d_pC_per_N": 3.6, "largest_shear_d_pC_per_N": 6.7, "size_of_hydrostatic_d_pC_per_N": 0.0, "largest_longitudinal_g_mV_m_per_N": 12.9, "largest_thickness_coupling_k2_percent": 0.2, "largest_shear_thickness_coupling_k2_percent": 0.5, "largest_clamped_film_e31f_C_per_m2": 0.23, "largest_harvesting_figure_GPa": 0.18, "e_C_per_m2": {"e15": 0.22, "e31": 0.23}, "d_pC_per_N": {"d15": 6.0, "d31": 3.4}, "elastic_constants_GPa": {"C11": 102, "C12": 34.4, "C13": 55.5, "C33": 73.3, "C44": 36.0, "C66": 8.5}}, "ground_state": {"method": "r²SCAN", "program": "dft", "energy_above_hull_meV_per_atom": 23, "magnetic_order": "none"}, "notes_on_the_results": {"notes": ["The longitudinal e is largest in size along (x, y, z) = (0.82, 0.00, 0.58), at +0.25 C/m². Of that, −0.28 comes from the electrons with the atoms held, and +0.53 from the atoms' shifts.", "A plate's most nearly longitudinal thickness vibration has a coupling k² of up to 0.2%, with the plate's normal along (x, y, z) = (0.82, 0.00, 0.58). Along it, the static permittivity with the cell held is 31.7, and the stiffness against stretching is 110 GPa. A shear thickness vibration's k² is up to 0.5%, with the normal along (x, y, z) = (0.51, 0.51, 0.70). Its motion is along (x, y, z) = (0.71, −0.71, 0.00), with an e of 0.22 C/m² in size and a stiffness at zero field of 34.8 GPa. The static permittivity along that normal is 31.8.", "In a film that its substrate holds in the plane, the transverse coefficient e₃₁,f, which is the charge on its faces for a stretch in the plane, is up to 0.23 C/m² in size, with the film's normal along c. With that normal, e₃₁,f is −0.23 C/m² for a stretch along (x, y, z) = (0.00, 1.00, 0.00), against +0.23 for one across that. Of the −0.23, +0.27 comes from the electrons with the atoms held, and −0.50 from the atoms' shifts, to which the vibration at 164 cm⁻¹ (79% Mg and 16% Sb, by kinetic energy) gives −0.36. The harvesting figure e₃₁,f²/ε is up to 0.18 GPa, with the normal along (x, y, z) = (0.82, 0.00, 0.57), where the film's relative permittivity is 31.7.", "In size, the largest longitudinal d is 3.6 pC/N, along (x, y, z) = (0.82, 0.00, 0.58). The largest voltage coefficient g of a plate with electrodes on its faces, which is d over the free crystal's permittivity, both along its normal, is 12.9 mV m/N, along (x, y, z) = (0.82, 0.00, 0.57). The largest shear coefficient of any cut is 6.7 pC/N in size, with the field along c, and the shear in the plane normal to the field. The crystal isn't polar, so an equal pressure on all sides gives no polarisation.", "A run warned that its k-mesh is coarse for the Berry phase, since the states at two neighbouring points overlap by only 0.71. So e and the figures that follow from it may be off, by an amount that we haven't tested.", "The lowest vibration at Γ, at 17 cm⁻¹, is too near zero to tell whether the crystal would distort.", "The remaining notes are on the crystal's structure and ground state.", "In r²SCAN, a gap as narrow as this crystal's is often half the real one, or less."]}, "run_times": {"this_property": ["r²SCAN DFPT Γ-point phonons, permittivity and Born charges with their ground state (24 atoms, 75 k-points, 8×8×8 k-mesh for the density and further k-points of its own for the field's response): 21 min on 16 vCPUs (Intel Xeon).", "r²SCAN single point with Berry-phase polarisation, 5 runs (24 atoms, 5×5×5 k-mesh): 19 to 68 s each on 16 vCPUs, summing to 3.8 min.", "Together these used 6.6 vCPU-hours."]}}